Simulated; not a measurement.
{"formula": "Sc3Ti", "space_group": "Imm2", "property": "altermagnetism and spin splitting", "method": {"name": "r²SCAN", "program": "dft", "known_error": "Its classing of a given order agreed with a second analysis for all 137 antiferromagnets in our tests, so it is as sure as the calculated order and structure."}, "notes": ["The remaining notes are on the crystal's structure and ground state.", "r²SCAN can give a metal moments that are too large, or that the real one lacks, and can choose the wrong order."], "caution": "The crystal's structure or ground state is in some doubt; see the notes after the results.", "values": {"is_altermagnet": false, "largest_spin_moment_within_a_sphere_μB": 1.45}, "structure": {"cell": {"a": 3.249, "b": 10.292, "c": 5.516}, "sites": [["Sc", "2a", 0, 0, 0], ["Sc", "4d", 0, 0.2399, 0.3375], ["Ti", "2b", 0, 0.5, 0.0019]], "relaxed_in": "r²SCAN", "starting_structure": "a calculated one from the Alexandria database"}, "ground_state": {"method": "r²SCAN", "program": "dft", "energy_above_hull_meV_per_atom": 60, "magnetic_order": "antiferromagnetic"}, "notes_on_the_results": {"notes": ["In the calculated order, spins are opposed in all of the Ti–Ti pairs at 3.25 Å. The real crystal's pattern can be another.", "It isn't an altermagnet, since a translation takes one spin's atoms to the other's, which makes the two spins' bands the same at every k-point. None of the orders that were searched is one.", "The remaining notes are on the crystal's structure and ground state.", "In its magnetic order, a distortion strains the crystal by up to 0.4%, which is averaged out in the structure that is given."]}}